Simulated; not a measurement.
{"formula": "ZnGa2S4", "space_group": "P-42m", "property": "Pockels effect", "method": {"name": "r²SCAN perturbation theory for χ⁽²⁾, the Raman tensors, the Born charges and the vibrations at Γ, in a clamped cell at 0 K and at low optical frequency", "program": "The DFT code, with our own scripts for combining those by Veithen, Gonze and Ghosez's formula", "known_error": "In our tests on ten bulk crystals with gaps over 1.5 eV in r²SCAN, a main entry was typically 16% from the measured one and 0.6 to 1.3 times it, but three or four times off against films of AlN and GaN, and other entries were rougher."}, "notes": ["r is in Voigt's notation, with x, y and z along a, b and c. Symmetry gives the entries that aren't listed, and all change sign in the inverted crystal.", "Each largest value is over all polarisations of the light and directions of the field. The field's sense, which isn't given, is the one that makes r positive, and its parts' signs follow that.", "A field E changes the refractive index n by −n³rE/2.", "A direction in square brackets is a lattice vector's.", "The remaining notes are on the crystal's structure and ground state.", "A real form can lie above another if it is made at high pressure or temperature. DFT can also misrank two forms, as r²SCAN puts rutile above anatase, and hcp Co above bcc.", "The gap in r²SCAN is typically 20 to 30% too narrow, by our tests."], "caution": "The crystal's structure or ground state is in some doubt; see the notes after the results.", "values": {"largest_r_pm_per_V": 2.28, "largest_n3r_pm_per_V": 29.9, "largest_n3r_over_the_permittivity_along_the_field_pm_per_V": 3.38, "of_the_largest_r": {"light_polarised": "along [111]", "field": "at θ = 57° from z and φ = 45° from x", "electrons_part_pm_per_V": 1.98, "ions_part_pm_per_V": 0.3, "clamped_permittivity_along_the_field": 8.88, "vibrations_that_give_most": [{"frequency_cm-1": 150, "part_pm_per_V": 0.55, "kinetic_energy": "52% on Ga and 48% on S"}, {"frequency_cm-1": 314, "part_pm_per_V": -0.4, "kinetic_energy": "78% on S and 19% on Ga"}, {"frequency_cm-1": 128, "part_pm_per_V": 0.23, "kinetic_energy": "57% on Zn and 38% on S"}]}, "r_pm_per_V": {"r41": -2.01, "r63": -1.92}, "electrons_parts_pm_per_V": {"r41": -1.73, "r63": -1.69}, "ions_parts_pm_per_V": {"r41": -0.28, "r63": -0.22}, "refractive_indices_for_light_polarised": {"across c": 2.364, "along c": 2.34}}, "structure": {"cell": {"a": 5.191, "c": 5.387}, "sites": [["Zn", "1a", 0, 0, 0], ["Ga", "2f", 0.5, 0, 0.5], ["S", "4n", 0.2621, 0.2621, 0.2453]], "relaxed_in": "r²SCAN", "starting_structure": "a calculated one from the Materials Project"}, "ground_state": {"method": "r²SCAN", "program": "dft", "energy_above_hull_meV_per_atom": 9, "magnetic_order": "none"}, "notes_on_the_results": {"notes": ["The electrons' response keeps r²SCAN's own gap, which is about 2.5 eV on its k-mesh, though a mesh can miss the band edges. The cell is clamped, as above its acoustic resonances, so the part that a piezoelectric strain adds is left out.", "The product n³r is largest for about the same light and field as r.", "The ratio of n³r to the clamped permittivity along the field is largest for about the same light and field as r.", "The remaining notes are on the crystal's structure and ground state.", "The crystal lies 9 meV per atom above another structure of this formula, one from the Materials Project in space group I-4."]}, "run_times": {"this_property": ["r²SCAN DFPT Raman tensors and χ⁽²⁾ with their ground state (7 atoms, 5×5×5 k-mesh, 294-point k-mesh for the density and further k-points of its own for the field's response): 35 s on 16 vCPUs (AMD EPYC).", "r²SCAN DFPT Γ-point phonons, permittivity and Born charges with their ground state (7 atoms, 96 k-points, further k-points of its own for the field's response): 44 s on 4 vCPUs (AMD EPYC 9R45).", "Together these used 12 vCPU-minutes."]}}